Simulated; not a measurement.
{"formula": "Zr2CoSi", "space_group": "P2_1/m", "property": "Bader charges", "method": {"name": "r²SCAN, with Bader's analysis of the density", "program": "our DFT code", "known_error": "In our tests on over 100 crystals, our DFT code's and VASP's mean charges of an element differed by 0.01 e in the median, and by about 0.3 e at most, in perchlorates, where our DFT code's match a calculation with all the electrons."}, "notes": ["A Bader charge is not an oxidation state: in a salt it's usually smaller, and in an alloy it also counts how the atoms share the space.", "Our own script averages the atoms' charges, and gives any maximum of the density on a bond between two like atoms of a non-metal or metalloid to those atoms.", "Electrons between the atoms, as in an electride, count as an atom's unless the density has a maximum there.", "The remaining notes are on the crystal's structure and ground state.", "r²SCAN puts the magnetic metals Cr, Fe and Co too low in energy beside many of their compounds, so one that has been made can seem unstable, most of all where that element is among its competing phases.", "r²SCAN can give a metal moments that are too large, or that the real one lacks, and can choose the wrong order."], "values": {"mean_charges_e": {"Zr": 1.44, "Co": -1.47, "Si": -1.41}, "mean_basin_volumes_Å3": {"Zr": 14.9, "Co": 18.5, "Si": 21.1}}, "structure": {"cell": {"a": 5.39, "b": 3.729, "c": 7.397, "beta": 110.65}, "sites": [["Zr", "2e", 0.211, 0.25, 0.4405], ["Zr", "2e", 0.2165, 0.25, 0.9132], ["Co", "2e", 0.6458, 0.25, 0.2884], ["Si", "2e", 0.6529, 0.25, 0.7892]], "relaxed_in": "r²SCAN", "starting_structure": "a calculated one from the Alexandria database"}, "ground_state": {"method": "r²SCAN", "program": "our DFT code", "energy_above_hull_meV_per_atom": 86, "magnetic_order": "antiferromagnetic"}, "notes_on_the_results": {"notes": ["The remaining notes are on the crystal's structure and ground state.", "Another structure of this formula, one from OQMD in space group Pmc2_1, lies 16 meV per atom below the crystal."]}, "run_times": {"this_property": ["Our DFT code, r²SCAN single point with Bader charges (16 atoms, 352 k-points, spin-polarised): 1.8 min on 16 vCPUs (Intel Xeon)."]}}